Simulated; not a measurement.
{"formula": "CsMnCl3", "space_group": "R-3m", "property": "dielectric response", "method": {"name": "r²SCAN+U+rVV10 (U = 1.7 eV on Mn) finite displacements for the vibrations and the Born charges, by forces and Berry phases, and HSE06 perturbation theory for the electronic permittivity, at 0 K, in its magnetic order", "program": "dft", "known_error": "In our tests of this method on magnetic insulators in which HSE06 gave a value, most of them with a U, the electronic permittivity was typically 5% from the measured one (12 crystals, whose mean errors reached 10%), and the static one typically 7% (15, many measured at room temperature, whose mean errors reached 21%)."}, "notes": ["The indices and the reflectance, at normal incidence, hold well below the gap and above the vibrations, and the polarisability is by Clausius and Mossotti's relation. A single permittivity is a mean over directions, and the single index and the reflectance follow from the mean electronic permittivity. The principal indices are listed lowest first, and the birefringence is their spread.", "Tensors have x along a and y in the plane of a and b, and a Born tensor is that of the atom at its site's listed position, with a row for each direction of the field. An element's sites are numbered in the structure's order.", "The listed frequencies are harmonic, at Γ and transverse, with each degenerate set given once. Stability away from Γ wasn't calculated.", "The remaining notes are on the crystal's structure and ground state.", "In our tests on five chlorides and bromides, the gap in r²SCAN with a U was up to 1.5 eV too narrow.", "r²SCAN+U+rVV10 can choose the wrong magnetic order, or give one to a crystal that really has none."], "caution": "Some of these results are doubtful; see the notes after them.", "values": {"static_permittivity": 7.34, "electronic_permittivity": 2.96, "ionic_permittivity": 4.39, "refractive_index": 1.72, "principal_refractive_indices": [1.709, 1.709, 1.742], "birefringence": 0.033, "reflectance_below_the_gap": 0.07, "electronic_polarisability_Å3_per_formula_unit": 13.0, "static_permittivity_tensor": [[6.69, 0, 0], [0, 6.69, 0], [0, 0, 8.66]], "electronic_permittivity_tensor": [[2.92, 0, 0], [0, 2.92, 0], [0, 0, 3.03]], "born_charges_e": [{"site": "Cs1", "mean": 1.38, "tensor": [[1.42, 0, 0], [0, 1.42, 0], [0, 0, 1.29]]}, {"site": "Cs2", "mean": 1.35, "tensor": [[1.38, 0, 0], [0, 1.38, 0], [0, 0, 1.29]]}, {"site": "Mn1", "mean": 2.18, "tensor": [[1.91, 0, 0], [0, 1.91, 0], [0, 0, 2.72]]}, {"site": "Mn2", "mean": 2.39, "tensor": [[2.28, 0, 0], [0, 2.28, 0], [0, 0, 2.61]]}, {"site": "Cl1", "mean": -1.28, "tensor": [[-0.85, 0, 0], [0, -1.78, 0.63], [0, 0.58, -1.23]]}, {"site": "Cl2", "mean": -1.2, "tensor": [[-1.24, 0.22, -0.03], [0.22, -0.99, 0.02], [0.01, 0, -1.35]]}], "infrared_active_frequencies_cm-1": [45, 48, 57, 65, 72, 95, 123, 125, 141, 153, 160, 186, 216, 233, 262, 293], "permittivity_that_each_adds": [0.02, 0.01, 0.57, 0.03, 0.87, 0.18, 0.5, 0.33, 0.3, 0.3, 0.11, 0.46, 0.07, 0.6, 0.02, 0.02], "other_optical_frequencies_cm-1": [48, 52, 75, 85, 105, 108, 141, 152, 157, 200, 229, 254], "highest_polar_longitudinal_frequency_cm-1": 300}, "measured": ["Measured: refractive index 1.7197 (I, at 629 nm, along c).", "Measured: refractive index 1.7186 (I, at 643.3 nm, along c).", "Measured: refractive index 1.6971 (I, at 579.1 nm, in the basal plane)."], "structure": {"cell": {"a": 7.239, "c": 27.267}, "sites": [["Cs", "3a", 0, 0, 0], ["Cs", "6c", 0, 0, 0.2196], ["Mn", "3b", 0, 0, 0.5], ["Mn", "6c", 0, 0, 0.3844], ["Cl", "9e", 0.5, 0, 0], ["Cl", "18h", 0.1596, 0.8404, 0.5571]], "relaxed_in": "r²SCAN+U+rVV10 (U = 1.7 eV on Mn)", "starting_structure": "a measured one from the Crystallography Open Database"}, "ground_state": {"method": "r²SCAN+U+rVV10", "program": "dft", "energy_above_hull_meV_per_atom": 0, "magnetic_order": "antiferromagnetic"}, "notes_on_the_results": {"notes": ["Those differ slightly, which adds to the error of any difference between the runs, and can by itself fail a check.", "Perturbation theory here doesn't take r²SCAN with spin, so the electronic permittivity is HSE06's, on the same structure. The field's k-mesh was a little too coarse. So HSE06's response is corrected by half of the change that PBEsol+U shows from that mesh to a converged one, since HSE06's electronic permittivity changed by about that share in our tests. Uncorrected, the mean electronic permittivity is 2.94.", "Of the 4.39 that the ions add to the mean permittivity, 0.87 comes from the vibration at 72 cm⁻¹ (kinetic energy 53% Cs, 27% Cl and 20% Mn), 0.60 from that at 233 cm⁻¹ (72% Cl and 28% Mn) and 0.57 from that at 57 cm⁻¹ (55% Cs, 26% Cl and 19% Mn). The polar vibrations' mean frequency, weighted by what each adds and taken over inverse squares, is 95 cm⁻¹.", "The lowest optical vibration's kinetic energy is 54% Cs and 40% Cl, and the highest one's 80% Cl and 20% Mn.", "The structure's symmetry forbids piezoelectricity.", "For comparison, the crystal was relaxed again and calculated wholly in PBEsol, with a U of 3.9 eV on Mn, without dispersion forces. Its volume there is 0.2% smaller. Its gap on the k-mesh is then 4.25 eV. That gives a mean electronic permittivity of 3.18 and a static one of 9.16, with the lowest vibration at 38 cm⁻¹. That relaxation, and any run in PBEsol with phonons or Berry phases, count in this record's times, but not in its values."]}, "run_times": {"this_property": ["r²SCAN+U+rVV10 finite-difference Γ-point phonons with their ground state (30 atoms, 16 k-points, spin-polarised): 3.8 min on 16 vCPUs (AMD EPYC).", "r²SCAN+U+rVV10 single point with Berry-phase polarisation, 13 runs (30 atoms, 4×4×4 k-mesh, spin-polarised): 21 s to 1.8 min each on 16 vCPUs, summing to 15 min.", "HSE06 single point (30 atoms, 4 k-points, spin-polarised): 22 s on 16 vCPUs (AMD EPYC).", "HSE06 DFPT permittivity and Born charges with their ground state (30 atoms, 4 k-points, spin-polarised): 26 min on 32 vCPUs (AMD EPYC).", "PBEsol+U single point (30 atoms, 16 k-points, spin-polarised): 19 s on 4 vCPUs (AMD EPYC).", "PBEsol+U single point, 2 runs (30 atoms, 50 k-points, spin-polarised): 13 s each on 16 vCPUs (AMD EPYC).", "PBEsol+U single point with band energies, 4 runs (30 atoms, 50 k-points, spin-polarised): from 15 s (bands at 4 k-points) to 44 s (bands at 25 k-points) on 16 vCPUs (AMD EPYC), summing to 1.9 min.", "PBEsol+U DFPT permittivity and Born charges with their ground state (30 atoms, 4 k-points, spin-polarised): 2.0 min on 16 vCPUs (AMD EPYC).", "PBEsol+U DFPT permittivity and Born charges with their ground state (30 atoms, 16 k-points, further k-points of its own for the field's response, spin-polarised): 59 s on 16 vCPUs (AMD EPYC).", "PBEsol+U relaxation (30 atoms, 16 k-points, spin-polarised, 5 steps): 13 s on 16 vCPUs (AMD EPYC).", "PBEsol+U DFPT Γ-point phonons, permittivity and Born charges with their ground state (30 atoms, 16 k-points, further k-points of its own for the field's response, spin-polarised): 2.2 min on 16 vCPUs (AMD EPYC).", "Together these used 21 vCPU-hours."]}}